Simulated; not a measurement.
{"formula": "LaMg2InGe", "space_group": "I4mm", "property": "electric field gradients and quadrupole couplings", "method": {"name": "r²SCAN", "program": "dft", "known_error": "In our tests on 74 crystals, none a known magnet or with a U, 83 quadrupole couplings lay typically 10% from the measured ones, but small ones can be far off, and in four salts with nearly degenerate d orbitals Fe's Mössbauer splittings were mostly 1.6 to 3 times too large."}, "notes": ["The gradients are for atoms at rest. Vzz is the tensor's principal value of largest size. A coupling is the size of eQVzz/h, for the isotope's tabulated quadrupole moment Q (Stone, IAEA, INDC(NDS)-0833, 2021).", "Spin–orbit coupling is left out, which can move the gradients at and beside In. In our tests it moved some heavy elements' by next to nothing, and Bi's in Bi₂Se₃ by over half.", "The gradients are those of the magnetic state, whose order, uneven filling of the orbitals or slight distortion can give a site a gradient or an asymmetry that the structure's symmetry forbids. Where it makes a site's atoms differ, the largest is given. An NQR line leaves out the hyperfine field of that order, which would split it."], "caution": "Some of these results are doubtful; see the notes after them.", "values": {"sites": {"La": {"Vzz_1e21_V_per_m2": 4.39, "asymmetry": 0.0, "isotope": "139La", "quadrupole_coupling_size_MHz": 21.9, "highest_NQR_line_MHz": 4.69}, "Mg": {"Vzz_1e21_V_per_m2": -0.5, "asymmetry": 0.33, "isotope": "25Mg", "quadrupole_coupling_size_MHz": 2.42, "highest_NQR_line_MHz": 0.712}, "In": {"Vzz_1e21_V_per_m2": 4.55, "asymmetry": 0.0, "Vzz_axis": "along c (towards a neighbouring Ge)", "isotope": "115In", "quadrupole_coupling_size_MHz": 84.9, "highest_NQR_line_MHz": 14.2}, "Ge": {"Vzz_1e21_V_per_m2": 7.04, "asymmetry": 0.0, "isotope": "73Ge", "quadrupole_coupling_size_MHz": 33.4, "highest_NQR_line_MHz": 5.56}}}, "structure": {"cell": {"a": 4.48, "c": 12.177}, "sites": [["La", "2a", 0, 0, 0], ["Mg", "4b", 0, 0.5, 0.2355], ["In", "2a", 0, 0, 0.3821], ["Ge", "2a", 0, 0, 0.6012]], "relaxed_in": "r²SCAN", "starting_structure": "a calculated one from the Open Quantum Materials Database"}, "ground_state": {"method": "r²SCAN", "program": "dft", "energy_above_hull_meV_per_atom": 39, "magnetic_order": "ferromagnetic"}, "notes_on_the_results": {"notes": ["By Löwdin's projections, In's p orbital along the axis of Vzz holds 0.91 electrons, and the two across it 1.06 each on average. These counts move charge from anions to cations, so they compare only between sites with like neighbours, and to about 0.03 electron. In our tests an imbalance of under 0.2 electron followed the gradient poorly.", "At La, Mg and Ge, a coarser mesh of k-points may change the gradient by up to a quarter, or by 0.04 × 10²¹ V/m² where it is small.", "The remaining notes are on the crystal's structure and ground state.", "DFT often gives a metal weak moments that the real one lacks, so this one's may not be real."]}, "run_times": {"this_property": ["r²SCAN single point with electric field gradients (5 atoms, 3,888 k-points, spin-polarised): 58 s on 16 vCPUs (AMD EPYC).", "r²SCAN single point with electric field gradients (5 atoms, 1,600 k-points, spin-polarised): 2.0 min on 4 vCPUs (Intel Xeon).", "r²SCAN single point (5 atoms, 800 k-points, spin-polarised): 97 s on 4 vCPUs (Intel Xeon).", "Together these used 30 vCPU-minutes."]}}